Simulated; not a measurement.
{"formula": "KUO2(NO3)3", "space_group": "C2/c", "property": "barrier to an ion's migration", "of": {"ion": "K", "charge": 1, "mechanism": "interstitial", "path": "the easiest"}, "method": {"name": "a search for hops in the learned potential PET-OMat, which gave no path to be calculated in r²SCAN", "program": "UPET 0.3.1 and ASE 3.30", "known_error": "For insulators' own interstitials we have compared only four barriers with measurements, and plain r²SCAN was 0.2 to 0.4 eV too low for F in three fluorites, and 0.06 for Ag in AgBr."}, "notes": ["Within one search, any second potential only recalculates the energies, with no atom moved, and its figures aren't given here.", "The values leave out spin–orbit coupling.", "The remaining notes are on the crystal's structure and ground state.", "Where empty 5f levels set the gap, that in r²SCAN can be far narrower than a hybrid functional's, and we haven't tested it against measurement.", "With spin–orbit coupling a gap in r²SCAN is usually too narrow, so it needn't be nearer the real one than the gap without."], "structure": {"cell": {"a": 13.427, "b": 9.836, "c": 7.776, "beta": 115.69}, "sites": [["K", "4c", 0.25, 0.25, 0], ["U", "4e", 0, 0.2299, 0.25], ["N", "4e", 0, 0.5244, 0.25], ["N", "8f", 0.164, 0.0768, 0.5698], ["O", "4e", 0, 0.6474, 0.25], ["O", "8f", 0.0682, 0.455, 0.3902], ["O", "8f", 0.0971, 0.019, 0.4162], ["O", "8f", 0.0981, 0.2313, 0.1552], ["O", "8f", 0.1484, 0.2041, 0.5799], ["O", "8f", 0.2372, 0.0158, 0.6972]], "relaxed_in": "r²SCAN", "starting_structure": "a calculated one from the Materials Project"}, "values": {"barrier_eV": null}, "ground_state": {"method": "r²SCAN", "program": "dft", "energy_above_hull_meV_per_atom": 0, "magnetic_order": "none"}, "notes_on_the_results": {"notes": ["No barrier is given, since in the learned potential PET-OMat the atoms round the interstitial rearrange too far for it to be followed from site to site. That rests on structures that the potential relaxed and DFT didn't."]}, "run_times": {"this_property": ["The learned potential PET-OMat, relaxations and nudged elastic bands for an interstitial's hops, unfinished (65 atoms): 96 s on 16 vCPUs (AMD EPYC)."]}}